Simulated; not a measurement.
{"material": "amorphous SiO₂/largely crystalline HfO₂ with an oxide layer of 75% Zr and 25% Al", "family": "dipole layers between amorphous silica and largely crystalline hafnia", "design": {"dopant": "Zr", "codopant": "Al", "share": 25}, "added_cations_1e14_per_cm2": {"Al": 1.81, "Zr": 5.44}, "method": "Learned potentials made this structure. NEP89 quenched the two films, and PET-MAD relaxed them, and then, with every mass set to 25 u, melted the middle of the stack at 5000 K, held it at 3200 K for 4.5 ps, cooled it to 1400 K in 9 ps and then to 100 K, and relaxed it. r²SCAN at 500 eV (PAW, Γ point, dipole correction) then relaxed it for up to 12 steps, towards 0.12 eV/Å. Atoms tagged 0 stayed where the potentials put them, and those tagged 2 moved as one body. The undoped stacks' and crystalline oxides' values were calculated beforehand in the DFT code, with the same PAW files. A threshold shift is the vacuum step of a blank, which is the same stack with a layer of HfO₂, less this stack's.", "check_against_measurements": "This method missed its check: for six elements, differences between mean shifts were 0.32 V off, where 0.25 was allowed and predicting no change gives 0.44. That supports a large change's direction, and not its size. The other quantities are unchecked. Measured with Al alone, in other stacks: +40 mV for each 10¹⁴/cm² (Suarez-Segovia et al., IEEE Electron Device Letters), and +0.12 V for 0.56 nm of its oxide (Zheng et al., IEEE Transactions on Electron Devices, 2022). No measured shift was compared for Zr.", "limits": "There is no silicon channel, gate metal or fixed charge, and the layer was put at the interface by hand. The potentials have no explicit long-range electrostatics. PET-MAD's energies favour large dipoles more than r²SCAN's do, so it probably exaggerates differences between layers. The slab's free faces can set its gap. The melt's height is fixed by an assumed volume for each oxide, which the added thickness mostly repeats.", "note": "This is one small glass. Its step scatters from glass to glass by 0.6 to 1.2 V, depending on the layer, so only the mean of many is a prediction. A state's shares are as the DFT code divides it among the atoms, and another division would give other shares.", "zero_of_the_shifts": "The blank only adds HfO₂ to HfO₂, which should shift nothing, yet its vacuum step lies 0.26 ± 0.05 V from that of the stack with no layer, for an unknown cause. So the zero of these shifts is unsure by about that much, and those from the blank were mostly more negative than the measured ones. This layer's mean shift is negative from the blank and positive from the stack with no layer, so the calculation doesn't show which way it moves a threshold.", "threshold_shift_of_all_cells_V": {"mean": -0.049, "standard_error": 0.066, "cells": 128, "mean_from_the_stack_with_no_layer": 0.216}, "r2SCAN": {"vacuum_step_hafnia_less_silica_eV": -1.253, "slab_gap_eV": 4.222, "highest_filled_state_shares": {"Si": 0.0, "O": 0.94, "Hf": 0.05, "Zr": 0.01, "Al": 0.0}, "lowest_empty_state_shares": {"Si": 0.01, "O": 0.32, "Hf": 0.19, "Zr": 0.48, "Al": 0.0}, "threshold_shift_V": 0.005, "largest_force_left_eV_per_angstrom": 0.092, "dopants": {"Al": {"effective_coordination_number": 4.63, "oxygen_bond_angstrom": 1.848, "share_of_its_oxygens_on_Si": 0.5, "share_of_its_oxygens_on_Hf": 0.62}, "Zr": {"effective_coordination_number": 5.0, "oxygen_bond_angstrom": 2.069, "share_of_its_oxygens_on_Si": 0.28, "share_of_its_oxygens_on_Hf": 0.68}}, "Si_O_Si_bridges": 42, "oxygens_on_one_Si": 13, "O_O_bonds": 0}, "structure_from_the_learned_potentials": {"cell_angstrom": [10.5, 10.5, 29.0], "elements": "Si O O O O O O Si O Si O O Si O Si Si O O O O O O O Si O Si Si Si O Si O O Si O Si O O O Si Si O O O O O O Si Si O O O O O O Si Si O O O O O Si Si O O O O Si O Si O Si Hf O O Hf O O Hf Hf Hf O O Hf O O Hf O O O O O O Hf Hf O O Hf O O O O O O O O Hf O O Hf O O Hf Hf O O Hf O O O O O O Hf O Hf O O O Hf O O O Hf Hf Hf Hf O O O O O Hf Hf O O O O O Zr O O Al Al O Zr Zr Zr Zr O O O O O O O Zr", "tags": "11101010101011101001100101010110001111101001011000011100110100110100000121111222111222112121221211121112111222122122121122212111121221212121222211111111111111111111111", "positions_angstrom": [[1.863, 3.39, 13.55], [3.06, 8.798, 11.691], [4.216, 1.252, 12.262], [4.388, 4.452, 6.181], [4.239, 6.89, 13.201], [7.135, 4.186, 6.114], [1.808, 0.558, 11.39], [8.097, 5.47, 6.489], [6.285, 2.834, 11.94], [2.338, 1.19, 5.925], [6.14, 1.257, 9.935], [5.652, 2.505, 7.558], [5.556, 7.335, 9.766], [6.908, 6.412, 10.065], [5.696, 3.243, 16.161], [0.326, 8.301, 8.55], [8.316, 9.203, 11.438], [5.387, 7.601, 8.159], [7.51, 8.94, 7.092], [6.423, 0.188, 12.273], [8.394, 4.369, 12.508], [2.685, 3.723, 7.893], [7.8, 0.941, 7.682], [7.836, 3.162, 11.558], [9.202, 10.196, 5.537], [5.649, 1.408, 11.502], [0.176, 9.542, 5.868], [9.383, 3.899, 13.676], [9.549, 5.746, 5.788], [2.308, 2.034, 10.955], [9.447, 7.129, 12.509], [5.148, 8.707, 5.897], [6.307, 1.23, 8.33], [0.181, 9.492, 7.482], [1.75, 9.474, 11.038], [1.89, 6.545, 12.132], [9.729, 7.91, 9.714], [4.215, 6.766, 10.508], [7.354, 5.09, 9.214], [5.132, 10.328, 6.153], [0.376, 9.092, 11.841], [1.743, 5.409, 5.953], [5.978, 4.854, 8.395], [0.274, 3.197, 13.208], [0.517, 6.892, 7.76], [1.159, 2.518, 9.816], [3.387, 7.181, 11.888], [0.481, 6.482, 6.186], [0.49, 7.967, 5.4], [2.345, 2.781, 5.468], [3.814, 0.568, 5.608], [5.892, 8.777, 10.458], [1.545, 8.928, 9.508], [4.608, 4.523, 16.154], [2.765, 4.144, 6.323], [6.256, 7.944, 6.828], [7.852, 3.815, 10.073], [6.497, 8.17, 12.986], [8.501, 5.274, 8.065], [3.444, 1.949, 9.751], [6.557, 0.323, 5.49], [7.849, 10.387, 6.421], [6.731, 9.194, 11.761], [9.729, 5.148, 14.616], [1.267, 0.123, 5.296], [8.729, 1.869, 11.966], [5.297, 0.058, 7.779], [2.272, 2.344, 8.638], [1.971, 1.234, 7.509], [5.749, 4.013, 7.004], [7.004, 6.656, 6.209], [9.6, 8.238, 11.302], [9.988, 2.216, 23.269], [8.606, 8.661, 17.48], [7.311, 3.981, 20.036], [2.957, 2.247, 19.376], [2.873, 0.23, 15.951], [3.59, 3.964, 23.696], [2.147, 7.463, 22.174], [4.738, 5.713, 23.262], [9.74, 1.966, 19.515], [6.984, 4.255, 15.998], [2.935, 2.784, 17.397], [9.986, 5.715, 23.278], [5.988, 5.714, 21.677], [6.03, 0.462, 23.643], [6.169, 2.271, 19.464], [4.613, 0.983, 19.646], [8.838, 7.466, 23.704], [8.762, 5.692, 17.308], [8.841, 0.472, 23.704], [2.062, 4.787, 14.401], [8.839, 3.964, 23.699], [4.736, 9.21, 23.268], [2.524, 4.602, 16.642], [0.737, 9.208, 21.692], [0.082, 0.756, 15.069], [8.315, 5.674, 19.286], [9.923, 4.318, 19.473], [0.781, 3.966, 23.642], [3.259, 9.16, 18.343], [6.238, 5.838, 18.213], [1.983, 3.873, 20.109], [3.265, 9.212, 21.88], [9.911, 10.341, 19.497], [6.212, 9.432, 18.644], [10.099, 7.441, 17.098], [8.517, 2.216, 21.88], [0.781, 0.465, 23.642], [7.403, 7.465, 22.171], [2.001, 7.576, 15.069], [3.589, 7.463, 23.695], [9.988, 9.214, 23.279], [4.82, 5.618, 19.596], [8.516, 9.217, 21.893], [3.262, 5.713, 21.879], [8.243, 7.787, 14.122], [0.744, 2.214, 21.687], [0.914, 1.703, 18.452], [7.628, 0.814, 19.989], [0.736, 5.718, 21.69], [3.268, 2.212, 21.886], [6.03, 3.97, 23.643], [4.664, 9.352, 19.746], [3.59, 0.461, 23.699], [8.073, 9.255, 19.236], [10.01, 7.015, 19.194], [1.005, 5.836, 17.317], [4.57, 3.558, 19.764], [7.404, 0.466, 22.176], [1.874, 7.462, 20.089], [8.515, 5.716, 21.889], [6.029, 7.46, 23.638], [1.116, 5.644, 19.426], [7.401, 3.966, 22.17], [4.084, 0.837, 14.304], [4.736, 2.213, 23.275], [9.95, 7.603, 15.102], [5.99, 2.22, 21.692], [4.562, 7.439, 20.169], [0.78, 7.465, 23.652], [5.99, 9.209, 21.685], [2.152, 3.963, 22.17], [2.153, 0.462, 22.171], [5.904, 2.456, 17.537], [4.545, 7.221, 16.126], [5.352, 2.121, 15.032], [2.487, 3.204, 12.066], [2.466, 2.209, 14.489], [9.164, 0.889, 13.754], [8.799, 2.428, 17.856], [8.293, 9.744, 14.264], [5.211, 7.737, 14.367], [5.887, 5.926, 16.43], [2.219, 0.379, 20.124], [9.085, 3.883, 16.517], [1.231, 9.265, 19.387], [3.11, 8.697, 16.347], [0.9, 6.539, 13.887], [1.01, 8.865, 17.379], [0.641, 3.441, 16.285], [3.164, 5.494, 18.413], [7.611, 7.444, 20.091], [6.743, 6.912, 15.135], [4.534, 9.388, 14.677], [8.704, 2.738, 14.649], [1.333, 1.526, 16.406]]}, "structure_after_r2SCAN": {"cell_angstrom": [10.5, 10.5, 29.0], "elements": "Si O O O O O O Si O Si O O Si O Si Si O O O O O O O Si O Si Si Si O Si O O Si O Si O O O Si Si O O O O O O Si Si O O O O O O Si Si O O O O O Si Si O O O O Si O Si O Si Hf O O Hf O O Hf Hf Hf O O Hf O O Hf O O O O O O Hf Hf O O Hf O O O O O O O O Hf O O Hf O O Hf Hf O O Hf O O O O O O Hf O Hf O O O Hf O O O Hf Hf Hf Hf O O O O O Hf Hf O O O O O Zr O O Al Al O Zr Zr Zr Zr O O O O O O O Zr", "tags": "11101010101011101001100101010110001111101001011000011100110100110100000121111222111222112121221211121112111222122122121122212111121221212121222211111111111111111111111", "positions_angstrom": [[2.123, 3.28, 13.341], [2.979, 8.707, 11.73], [4.162, 1.256, 11.934], [4.388, 4.452, 6.181], [4.294, 6.706, 12.967], [7.135, 4.186, 6.114], [1.894, 0.527, 11.383], [8.097, 5.47, 6.489], [6.38, 2.769, 11.93], [2.338, 1.19, 5.925], [6.274, 1.186, 9.932], [5.652, 2.505, 7.558], [5.541, 7.308, 9.74], [6.897, 6.4, 10.067], [5.95, 2.974, 15.832], [0.326, 8.301, 8.55], [8.234, 9.343, 11.306], [5.387, 7.601, 8.159], [7.51, 8.94, 7.092], [6.215, 0.112, 12.341], [8.596, 4.214, 12.379], [2.685, 3.723, 7.893], [7.8, 0.941, 7.682], [7.923, 3.059, 11.454], [9.202, 10.196, 5.537], [5.704, 1.397, 11.428], [0.176, 9.542, 5.868], [9.639, 3.662, 13.461], [9.549, 5.746, 5.788], [2.67, 1.921, 10.937], [9.347, 7.172, 12.333], [5.148, 8.707, 5.897], [6.307, 1.23, 8.33], [0.181, 9.492, 7.482], [1.727, 9.467, 11.043], [1.865, 6.423, 11.911], [9.659, 7.981, 9.644], [4.15, 6.734, 10.346], [7.353, 5.083, 9.207], [5.132, 10.328, 6.153], [0.246, 9.246, 11.781], [1.743, 5.409, 5.953], [5.978, 4.854, 8.395], [0.547, 3.044, 12.94], [0.517, 6.892, 7.76], [1.331, 2.461, 9.924], [3.354, 7.079, 11.742], [0.481, 6.482, 6.186], [0.49, 7.967, 5.4], [2.345, 2.781, 5.468], [3.814, 0.568, 5.608], [5.805, 8.752, 10.457], [1.536, 8.872, 9.533], [4.844, 4.238, 15.836], [2.765, 4.144, 6.323], [6.256, 7.944, 6.828], [7.823, 3.764, 10.001], [6.58, 8.072, 12.887], [8.501, 5.274, 8.065], [3.582, 1.866, 9.56], [6.557, 0.323, 5.49], [7.849, 10.387, 6.421], [6.68, 9.175, 11.728], [9.982, 4.9, 14.423], [1.267, 0.123, 5.296], [8.796, 1.73, 11.737], [5.297, 0.058, 7.779], [2.272, 2.344, 8.638], [1.971, 1.234, 7.509], [5.749, 4.013, 7.004], [7.004, 6.656, 6.209], [9.493, 8.33, 11.209], [10.222, 1.989, 22.926], [8.789, 8.431, 17.113], [7.563, 3.737, 19.698], [3.192, 2.021, 19.064], [3.129, 0.059, 15.695], [3.824, 3.738, 23.353], [2.382, 7.236, 21.831], [4.973, 5.486, 22.919], [9.948, 1.711, 19.185], [7.234, 3.985, 15.693], [3.164, 2.563, 17.106], [10.221, 5.488, 22.935], [6.222, 5.487, 21.334], [6.264, 0.236, 23.3], [6.4, 2.042, 19.134], [4.845, 0.757, 19.324], [9.073, 7.239, 23.362], [8.951, 5.499, 16.992], [9.076, 0.245, 23.361], [2.284, 4.662, 14.213], [9.074, 3.737, 23.356], [4.971, 8.984, 22.925], [2.769, 4.383, 16.347], [0.972, 8.982, 21.35], [0.432, 0.501, 14.695], [8.519, 5.454, 18.958], [10.145, 4.093, 19.038], [1.016, 3.74, 23.299], [3.464, 8.925, 18.056], [6.43, 5.59, 17.912], [2.206, 3.651, 19.775], [3.5, 8.985, 21.537], [10.116, 10.095, 19.155], [6.416, 9.206, 18.291], [10.325, 7.221, 16.826], [8.752, 1.99, 21.537], [1.016, 0.238, 23.3], [7.638, 7.238, 21.828], [2.125, 7.453, 14.78], [3.824, 7.236, 23.352], [10.223, 8.988, 22.937], [5.021, 5.4, 19.305], [8.751, 8.99, 21.55], [3.496, 5.487, 21.536], [8.319, 7.738, 14.045], [0.979, 1.987, 21.344], [1.134, 1.453, 18.144], [7.847, 0.574, 19.66], [0.97, 5.491, 21.348], [3.503, 1.985, 21.543], [6.265, 3.743, 23.3], [4.892, 9.131, 19.424], [3.825, 0.234, 23.356], [8.272, 9.031, 18.872], [10.224, 6.794, 18.883], [1.231, 5.64, 16.99], [4.807, 3.331, 19.454], [7.639, 0.24, 21.833], [2.091, 7.234, 19.752], [8.75, 5.49, 21.547], [6.264, 7.233, 23.296], [1.346, 5.416, 19.096], [7.636, 3.74, 21.828], [4.27, 0.584, 14.056], [4.971, 1.987, 22.932], [10.072, 7.378, 14.847], [6.225, 1.993, 21.349], [4.781, 7.223, 19.876], [1.015, 7.239, 23.309], [6.225, 8.983, 21.343], [2.386, 3.736, 21.827], [2.388, 0.236, 21.829], [6.119, 2.196, 17.213], [4.616, 6.899, 15.86], [5.57, 1.846, 14.718], [2.8, 3.263, 11.895], [2.72, 2.071, 14.257], [9.536, 0.633, 13.36], [9.004, 2.135, 17.54], [8.471, 9.694, 14.058], [5.302, 7.465, 14.152], [6.047, 5.648, 16.151], [2.452, 0.153, 19.794], [9.346, 3.661, 16.28], [1.45, 9.052, 19.081], [3.279, 8.486, 16.075], [1.01, 6.332, 13.714], [1.204, 8.678, 17.078], [0.884, 3.223, 16.025], [3.377, 5.272, 18.124], [7.827, 7.232, 19.744], [6.846, 6.679, 14.909], [4.673, 9.128, 14.476], [9.043, 2.459, 14.405], [1.559, 1.314, 16.111]]}, "run_times": ["melt and quench of 2 cells with the learned potential PET-MAD, 64 runs (167 atoms): 2,811 to 7,148 s each on 4 vCPUs (AMD EPYC, Intel Xeon).", "r²SCAN relaxation, 128 runs (167 atoms): 130 to 963 s each on 16 vCPUs (AMD EPYC, Intel Xeon).", "HSE06 single point, 4 runs (167 atoms): 444 to 1,041 s each on 16 vCPUs (AMD EPYC, Intel Xeon)."]}